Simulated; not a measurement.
{"formula": "Pt3BiSbSe2", "space_group": "C2/m", "property": "Bader charges", "method": {"name": "r²SCAN, with Bader's analysis of the density", "program": "our DFT code", "known_error": "In our tests on over 100 crystals, our DFT code's and VASP's mean charges of an element differed by 0.01 e in the median, and by about 0.3 e at most, in perchlorates, where our DFT code's match a calculation with all the electrons."}, "notes": ["A Bader charge is not an oxidation state: in a salt it's usually smaller, and in an alloy it also counts how the atoms share the space.", "Our own script averages the atoms' charges, and gives any maximum of the density on a bond between two like atoms of a non-metal or metalloid to those atoms.", "Electrons between the atoms, as in an electride, count as an atom's unless the density has a maximum there.", "The values leave out spin–orbit coupling."], "structure": {"cell": {"a": 12.011, "b": 8.577, "c": 8.381, "beta": 134.17}, "sites": [["Pt", "4e", 0.25, 0.25, 0], ["Pt", "4g", 0, 0.2001, 0], ["Pt", "4i", 0.45, 0, 0.6457], ["Bi", "4i", 0.3086, 0, 0.815], ["Sb", "4i", 0.2452, 0, 0.2089], ["Se", "8j", 0.032, 0.2143, 0.3246]], "relaxed_in": "r²SCAN", "starting_structure": "a calculated one, made by putting other elements into a structure from the Materials Project or the Crystallography Open Database and relaxing it with the learned potential PET-OMat"}, "values": {"mean_charges_e": {"Pt": -0.38, "Bi": 0.76, "Sb": 0.81, "Se": -0.22}, "mean_basin_volumes_Å3": {"Pt": 20.8, "Bi": 24.8, "Sb": 20.5, "Se": 23.6}}, "ground_state": {"method": "r²SCAN", "program": "our DFT code", "energy_above_hull_meV_per_atom": 48, "magnetic_order": "none"}, "run_times": {"this_property": ["Our DFT code, r²SCAN single point with Bader charges (14 atoms, 288 k-points): 21 s on 16 vCPUs (AMD EPYC)."]}}